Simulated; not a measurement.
{"formula": "WMo", "space_group": "Pm-3m", "property": "surface energy and work function", "of": {"face": "(1 1 0)", "termination": "WMo, with WMo at 2.23 Å beneath it as cut"}, "method": {"name": "r²SCAN on a slab", "program": "dft", "known_error": "In our r²SCAN tests, work functions were 0.2 eV too low on average and up to 0.7 (37 faces of 16 crystals), and five elements' mean surface energies within 21% of measurement; compounds' are untested."}, "notes": ["The surface stress is rough: in our test on one face of a metal, it went from 0.8 to 1.9 N/m with the mesh and the thickness.", "The cut breaks 28.3 W–Mo (2.74 Å), 14.2 Mo–Mo (3.16 Å) and 14.2 W–W (3.16 Å) bonds per nm², for the two new faces together.", "The slab is bare and stoichiometric. A learned potential (PET-OMat) chose its cut and starting positions, from which r²SCAN relaxed it. A reconstruction may have been missed, and no other thickness was tried.", "The values leave out spin–orbit coupling."], "structure": {"cell": {"a": 3.159}, "sites": [["W", "1a", 0, 0, 0], ["Mo", "1b", 0.5, 0.5, 0.5]], "relaxed_in": "r²SCAN", "starting_structure": "a calculated one from the Open Quantum Materials Database", "slab": {"atoms": 14, "thickness_A": 15.6, "surface_cell": {"a": 3.16, "b": 4.47, "gamma": 90.0}}}, "values": {"surface_energy_J_per_m2": 3.28, "work_function_eV": 4.7, "tensile_surface_stress_averaged_over_directions_N_per_m": 3.8, "outer_atoms_move_out_from_slab_middle_A": {"W": -0.11, "Mo": -0.06}}, "ground_state": {"method": "r²SCAN", "program": "dft", "energy_above_hull_meV_per_atom": 0, "magnetic_order": "none"}, "run_times": {"this_property": ["The learned potential PET-OMat, first guess at the structure, which DFT may not use (2 atoms): 6 s on 4 vCPUs (Intel Xeon).", "The learned potential PET-OMat, screening and relaxations of candidate slabs, 3 runs (at most 112 atoms): from 19 s (1 face) to 37 s (7 faces) on 16 vCPUs, summing to 76 s.", "r²SCAN relaxation in a fixed cell, 5 runs (cell with vacuum): from 41 s (10 atoms, 144 k-points, 4 steps) to 8.6 min (36 atoms, 45 k-points, 6 steps) on 16 vCPUs (AMD EPYC), summing to 13 min.", "r²SCAN single point, 4 runs (cell with vacuum): from 13 s (14 atoms, 234 k-points) to 51 s (36 atoms, 91 k-points) on 16 vCPUs (AMD EPYC), summing to 1.8 min.", "r²SCAN single point, 6 runs: from 9 s (2 atoms, 6,804 k-points) to 81 s (4 atoms, 3,276 k-points) on 4 vCPUs (AMD EPYC), summing to 3.6 min.", "Together these used 4.5 vCPU-hours.", "These runs were for 5 cuts of its faces together."]}}